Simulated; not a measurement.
{"formula": "SrCaPd2Zn", "space_group": "Imm2", "property": "Bader charges", "method": {"name": "r²SCAN, with Bader's analysis of the density", "program": "our DFT code", "known_error": "In our tests on over 100 crystals, our DFT code's and VASP's mean charges of an element differed by 0.01 e in the median, and by about 0.3 e at most, in perchlorates, where our DFT code's match a calculation with all the electrons."}, "notes": ["A Bader charge is not an oxidation state: in a salt it's usually smaller, and in an alloy it also counts how the atoms share the space.", "Our own script averages the atoms' charges, and gives any maximum of the density on a bond between two like atoms of a non-metal or metalloid to those atoms.", "Electrons between the atoms, as in an electride, count as an atom's unless the density has a maximum there."], "structure": {"cell": {"a": 4.316, "b": 5.781, "c": 9.06}, "sites": [["Sr", "2a", 0, 0, 0], ["Ca", "2a", 0, 0, 0.3932], ["Pd", "4d", 0, 0.2513, 0.6985], ["Zn", "2b", 0, 0.5, 0.1973]], "relaxed_in": "r²SCAN", "starting_structure": "a calculated one from the Open Quantum Materials Database"}, "values": {"mean_charges_e": {"Sr": 1.28, "Ca": 1.35, "Pd": -1.22, "Zn": -0.19}, "mean_basin_volumes_Å3": {"Sr": 19.6, "Ca": 15.3, "Pd": 28.4, "Zn": 21.5}}, "ground_state": {"method": "r²SCAN", "program": "our DFT code", "energy_above_hull_meV_per_atom": 8, "magnetic_order": "none"}, "run_times": {"this_property": ["Our DFT code, r²SCAN single point with Bader charges (5 atoms, 864 k-points): 31 s on 4 vCPUs (AMD EPYC)."]}}